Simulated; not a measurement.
{"material": "amorphous Sr₀.₇Y₀.₃O₁.₁₅ on Ge", "family": "amorphous insulators on silicon, germanium and other cubic channels", "design": {"channel": "Ge", "host": "Sr", "guest": "Y", "share": 0.3, "nitrogen": 0}, "what": "one cell of amorphous Sr₀.₇Y₀.₃O₁.₁₅", "formula": "Sr33Y14O54", "method": "Quenched from the melt with the learned potential PET-MAD, which also gave the vibrations, and relaxed with its cell in r²SCAN (our DFT code). The gap with vibrations is from one snapshot, so its difference from the gap at rest is noisy. A gap is at Γ. It passes over one filled level for every 20 anions, and up to as many empty ones that are spread over fewer than ten atoms. Our DFT code is version 0.2.0, and VASP is version 6.6.1, in our patched build r10. PET-MAD gives forces in two ways, as the gradient of its energy and by a quicker direct prediction, which needn't agree with it. This cell was quenched with the gradient, and the glasses in the method's own check against measurements with the direct forces. The optical permittivity is from r²SCAN in VASP.", "check_against_measurements": {"summary": "This method failed its check, against internal photoemission from one group on 12 channels and photoemission from seven groups on silicon. Between channels, a change in the insulator's conduction edge over the channel's valence edge was 0.68 eV off (root mean square), where 0.5 was allowed and predicting no change gives 0.70. A change of insulator was 0.69 eV off for electrons, against 0.64, and 0.87 for holes, against 0.92. Without silica, both were about twice as far off as predicting no change. Against internal photoemission, the conduction edges of insulators other than silica lay 0.5 eV too low on silicon, on average, and 0.5 eV too high on germanium. Barriers for holes were 0.7 eV too high on average, and Al₂O₃'s and HfO₂'s on silicon 0.9 to 2.3 eV too high. Nine of the alloy channels weren't compared, SiGe among them. The channel's gap, which the barrier for electrons subtracts, is unchecked, as are the density, the permittivity and the bonds.", "properties": {}}, "caveats": ["By our own rule, a cell is partly crystallised if its cations' strongest Bragg peak is over half a perfect crystal's. Glassy ones have 0.15 to 0.4 of it, and some lie between.", "The hybrid's gaps of these glasses can miss those of real films by about 2 eV either way. Silica's is 9.9 eV against a measured 8.9 (Afanas'ev and Stesmans, 2000)."], "quench_ps": 13.8, "partly_crystallised": false, "density_g_cm3": 4.334, "optical_permittivity_zz": 3.332, "gap_ev": {"r2scan": 2.767, "hse06": 3.702, "dielectric_dependent_pbe0": 4.839, "dielectric_dependent_pbe0_with_vibrations": 4.867}, "cations": {"Sr": {"anions_around": 5.273, "median_bond_angstrom": 2.509}, "Y": {"anions_around": 5.214, "median_bond_angstrom": 2.252}}, "largest_force_left_ev_angstrom": 0.058, "structure_from_learned_potential": {"lattice_angstrom": [[12.44, 0.0, 0.0], [0.0, 12.44, 0.0], [0.0, 0.0, 12.44]], "sites_fractional": [["O", 0.0093, 0.7711, 0.2936], ["O", 0.1033, 0.6599, 0.51], ["O", 0.8365, 0.3248, 0.5122], ["O", 0.0053, 0.9996, 0.8446], ["Sr", 0.8496, 0.7259, 0.9328], ["O", 0.3352, 0.4048, 0.8877], ["O", 0.0248, 0.7865, 0.7966], ["O", 0.0438, 0.0292, 0.0948], ["O", 0.7743, 0.8235, 0.7782], ["Sr", 0.4777, 0.3838, 0.0239], ["Sr", 0.5856, 0.293, 0.2801], ["O", 0.2419, 0.0864, 0.2724], ["O", 0.5909, 0.6418, 0.219], ["Sr", 0.2212, 0.3421, 0.7353], ["Y", 0.5081, 0.7284, 0.0822], ["O", 0.666, 0.3388, 0.1067], ["Sr", 0.5442, 0.7282, 0.3833], ["O", 0.8813, 0.5639, 0.5506], ["Y", 0.944, 0.9183, 0.21], ["Y", 0.8141, 0.2484, 0.1622], ["Sr", 0.745, 0.6584, 0.6699], ["Y", 0.0847, 0.1405, 0.22], ["Y", 0.935, 0.695, 0.4432], ["Sr", 0.949, 0.1394, 0.9514], ["O", 0.9551, 0.822, 0.0612], ["Sr", 0.7652, 0.4788, 0.0082], ["Sr", 0.4213, 0.9554, 0.5914], ["Y", 0.4201, 0.2273, 0.5822], ["O", 0.8968, 0.3348, 0.0253], ["O", 0.5409, 0.1312, 0.6601], ["Sr", 0.9651, 0.1695, 0.6656], ["O", 0.5686, 0.0593, 0.9597], ["O", 0.5691, 0.342, 0.8527], ["Sr", 0.9637, 0.3902, 0.8467], ["Sr", 0.1999, 0.7278, 0.3539], ["O", 0.3044, 0.6121, 0.7739], ["Sr", 0.011, 0.4095, 0.5018], ["Sr", 0.6067, 0.1034, 0.4487], ["Sr", 0.3067, 0.7985, 0.8459], ["Y", 0.8888, 0.1789, 0.4144], ["O", 0.2769, 0.9169, 0.7034], ["Sr", 0.6943, 0.2116, 0.9349], ["O", 0.4672, 0.8641, 0.1816], ["O", 0.0921, 0.2207, 0.822], ["Sr", 0.0474, 0.6661, 0.1225], ["Sr", 0.248, 0.5665, 0.5974], ["Sr", 0.0427, 0.4138, 0.1503], ["Sr", 0.2118, 0.2759, 0.9735], ["O", 0.3803, 0.2082, 0.0416], ["O", 0.9576, 0.2711, 0.2621], ["O", 0.1703, 0.5571, 0.2299], ["O", 0.4655, 0.825, 0.9392], ["O", 0.1136, 0.4602, 0.9685], ["O", 0.7369, 0.1713, 0.3063], ["O", 0.7765, 0.8865, 0.2498], ["O", 0.7954, 0.1073, 0.0711], ["O", 0.9886, 0.0419, 0.3353], ["O", 0.268, 0.8779, 0.4554], ["O", 0.0662, 0.0067, 0.6336], ["O", 0.9059, 0.8087, 0.5669], ["Sr", 0.4723, 0.4837, 0.7565], ["Sr", 0.4583, 0.1739, 0.8431], ["O", 0.5635, 0.301, 0.4819], ["O", 0.7942, 0.0847, 0.5368], ["Sr", 0.4697, 0.4675, 0.4662], ["O", 0.5969, 0.5579, 0.5837], ["Y", 0.2518, 0.5615, 0.9391], ["Y", 0.3428, 0.2169, 0.212], ["Y", 0.1814, 0.0524, 0.7715], ["O", 0.3754, 0.1053, 0.4776], ["Y", 0.7533, 0.7093, 0.203], ["Y", 0.3389, 0.5331, 0.228], ["O", 0.8315, 0.2271, 0.7975], ["O", 0.8625, 0.5931, 0.1236], ["O", 0.6805, 0.7615, 0.0377], ["O", 0.3629, 0.4037, 0.608], ["O", 0.2359, 0.9803, 0.9244], ["O", 0.7604, 0.6891, 0.3873], ["O", 0.179, 0.2785, 0.1582], ["Sr", 0.7701, 0.9028, 0.4502], ["Sr", 0.7371, 0.4836, 0.4646], ["O", 0.4109, 0.3786, 0.2581], ["O", 0.8451, 0.5592, 0.8279], ["Y", 0.9237, 0.9026, 0.7214], ["O", 0.3703, 0.6156, 0.3806], ["Sr", 0.6488, 0.0153, 0.1656], ["O", 0.3082, 0.1706, 0.7166], ["Sr", 0.6331, 0.8948, 0.8925], ["Sr", 0.9967, 0.6178, 0.7041], ["Sr", 0.1439, 0.8372, 0.597], ["Sr", 0.7071, 0.2464, 0.6462], ["O", 0.4963, 0.1248, 0.2525], ["O", 0.3923, 0.5751, 0.0629], ["O", 0.0905, 0.4579, 0.6693], ["O", 0.5667, 0.9097, 0.4527], ["Sr", 0.1686, 0.0705, 0.4651], ["Y", 0.0831, 0.8892, 0.9609], ["O", 0.0499, 0.222, 0.4985], ["Sr", 0.3913, 0.9698, 0.3288], ["Sr", 0.397, 0.9929, 0.0391], ["O", 0.1789, 0.7279, 0.9844]]}, "structure_after_r2scan": {"lattice_angstrom": [[12.335, -0.551, 0.145], [-0.551, 12.558, -0.177], [0.145, -0.177, 12.397]], "sites_fractional": [["O", 0.0132, 0.7547, 0.2913], ["O", 0.1001, 0.6564, 0.5102], ["O", 0.8304, 0.2978, 0.5342], ["O", 0.9957, 0.9966, 0.8449], ["Sr", 0.8207, 0.7057, 0.9469], ["O", 0.3383, 0.4109, 0.8711], ["O", 0.0469, 0.7995, 0.7697], ["O", 0.0321, 0.0103, 0.0972], ["O", 0.7769, 0.817, 0.7908], ["Sr", 0.4765, 0.3995, 0.0252], ["Sr", 0.5641, 0.2599, 0.2756], ["O", 0.2242, 0.1035, 0.2943], ["O", 0.5356, 0.6346, 0.2402], ["Sr", 0.2246, 0.3413, 0.713], ["Y", 0.4919, 0.7366, 0.0858], ["O", 0.6738, 0.3174, 0.1231], ["Sr", 0.484, 0.7773, 0.3769], ["O", 0.8857, 0.5479, 0.5582], ["Y", 0.9397, 0.8842, 0.2071], ["Y", 0.8085, 0.2285, 0.1727], ["Sr", 0.7602, 0.6537, 0.6701], ["Y", 0.07, 0.1233, 0.2264], ["Y", 0.929, 0.6756, 0.441], ["Sr", 0.9459, 0.1286, 0.9636], ["O", 0.9577, 0.7973, 0.0515], ["Sr", 0.7706, 0.441, 0.0012], ["Sr", 0.4275, 0.9793, 0.58], ["Y", 0.4419, 0.2682, 0.5569], ["O", 0.9091, 0.3159, 0.0448], ["O", 0.5639, 0.2262, 0.6606], ["Sr", 0.9435, 0.1678, 0.6769], ["O", 0.5483, 0.0643, 0.8894], ["O", 0.5989, 0.3712, 0.8778], ["Sr", 0.9803, 0.3882, 0.8574], ["Sr", 0.1963, 0.7123, 0.3477], ["O", 0.3239, 0.6263, 0.7688], ["Sr", 0.0091, 0.4089, 0.5165], ["Sr", 0.6565, 0.1356, 0.5131], ["Sr", 0.3112, 0.8136, 0.8356], ["Y", 0.8979, 0.1677, 0.4238], ["O", 0.2808, 0.9303, 0.6928], ["Sr", 0.68, 0.199, 0.9442], ["O", 0.4685, 0.8614, 0.2078], ["O", 0.0947, 0.2185, 0.8181], ["Sr", 0.0439, 0.6459, 0.1055], ["Sr", 0.2596, 0.5783, 0.587], ["Sr", 0.0556, 0.3981, 0.1637], ["Sr", 0.2081, 0.2887, 0.9622], ["O", 0.3735, 0.2208, 0.0145], ["O", 0.957, 0.2567, 0.275], ["O", 0.1829, 0.5575, 0.2236], ["O", 0.464, 0.8353, 0.9513], ["O", 0.118, 0.4669, 0.9817], ["O", 0.7278, 0.157, 0.3239], ["O", 0.7702, 0.844, 0.2585], ["O", 0.7667, 0.0863, 0.0719], ["O", 0.9537, 0.0224, 0.3308], ["O", 0.3101, 0.8597, 0.4499], ["O", 0.0706, 0.0087, 0.628], ["O", 0.889, 0.7905, 0.5629], ["Sr", 0.4753, 0.5049, 0.7572], ["Sr", 0.4523, 0.2055, 0.8212], ["O", 0.5654, 0.3437, 0.4463], ["O", 0.8241, 0.0594, 0.5554], ["Sr", 0.5073, 0.5161, 0.4616], ["O", 0.6214, 0.5259, 0.6188], ["Y", 0.2595, 0.5703, 0.9335], ["Y", 0.3263, 0.2178, 0.1861], ["Y", 0.1779, 0.0548, 0.7663], ["O", 0.411, 0.1256, 0.4612], ["Y", 0.7201, 0.6734, 0.2146], ["Y", 0.3573, 0.5367, 0.2338], ["O", 0.8314, 0.2493, 0.8184], ["O", 0.831, 0.5896, 0.1088], ["O", 0.6624, 0.7523, 0.0504], ["O", 0.3732, 0.4259, 0.5948], ["O", 0.2315, 0.9832, 0.9164], ["O", 0.7667, 0.6195, 0.3741], ["O", 0.1631, 0.2551, 0.142], ["Sr", 0.7831, 0.9033, 0.4513], ["Sr", 0.7433, 0.4451, 0.4625], ["O", 0.4059, 0.3751, 0.2254], ["O", 0.8492, 0.5412, 0.8249], ["Y", 0.9261, 0.8972, 0.7131], ["O", 0.3543, 0.6088, 0.4031], ["Sr", 0.6479, 0.9864, 0.2182], ["O", 0.3049, 0.1755, 0.6769], ["Sr", 0.6453, 0.9048, 0.9076], ["Sr", 0.0065, 0.6162, 0.7094], ["Sr", 0.1505, 0.8444, 0.5815], ["Sr", 0.7192, 0.3602, 0.7149], ["O", 0.4625, 0.1104, 0.1918], ["O", 0.3889, 0.578, 0.0575], ["O", 0.0937, 0.4586, 0.6806], ["O", 0.5869, 0.9372, 0.4549], ["Sr", 0.1898, 0.1122, 0.4943], ["Y", 0.0782, 0.8815, 0.9476], ["O", 0.0524, 0.2272, 0.5091], ["Sr", 0.372, 0.994, 0.3174], ["Sr", 0.4062, 0.0145, 0.018], ["O", 0.1775, 0.7242, 0.9675]]}, "run_times": ["r²SCAN and HSE06 on the channel's crystal in our DFT code (8 atoms): 44 s on 16 vCPUs (Intel Xeon).", "melt and quench of the insulator on the channel with PET-MAD, 10 runs (233 atoms): 493 to 1,026 s each on 16 vCPUs (AMD EPYC, Intel Xeon).", "r²SCAN relaxation of the stack in our DFT code, 10 runs (233 atoms): 293 to 1,273 s each on 16 vCPUs (AMD EPYC, Intel Xeon).", "melt, quench and vibrations of the glass with PET-MAD, on its energy's gradient, 6 runs (101 atoms): 2,826 to 2,893 s each on 4 vCPUs (AMD EPYC).", "r²SCAN relaxation of the glass in our DFT code, 6 runs (101 atoms): 146 to 767 s each on 16 vCPUs (AMD EPYC, Intel Xeon).", "levels of the glass in our DFT code, once with HSE06 and twice with dielectric-dependent PBE0, 6 runs (101 atoms): 266 to 1,046 s each on 16 vCPUs (AMD EPYC, Intel Xeon)."]}